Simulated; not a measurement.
{"formula": "C4H16B5NO11", "space_group": "P1", "property": "effective masses", "method": {"name": "r²SCAN+rVV10 without spin–orbit coupling or phonons, as the bare bands' conductivity masses, averaged over each edge's carriers at 300 K", "program": "The DFT code and BoltzTraP2 26.3.1"}, "notes": ["A carrier's mass is the harmonic mean over directions.", "The distance to the next band is the least at one k-point, among the states within 0.1 eV of the edge.", "A density-of-states mass gives the effective density of states at 300 K, and can lie under the conductivity mass where a band isn't parabolic.", "Values are capped at 50 mₑ. A heavier mass is only rough, and the interpolation's noise can make it far too light.", "Coordinates of k are in the reciprocal axes of the conventional cell.", "The remaining notes are on the crystal's structure and ground state.", "In a crystal of molecules, the gap in r²SCAN+rVV10 was typically 35 to 45% narrower than by G₀W₀ in our tests."], "caution": "Some of these results are doubtful; see the notes after them.", "values": {"electron_mass_mₑ": 0.73, "electron_masses_by_direction_mₑ": {"at 7° from [01−1]": 0.67, "at 16° from a": 0.73, "at 4° from [1−1−1]": 0.81}, "electron_density_of_states_mass_mₑ": 0.72, "effective_density_of_conduction_states_at_300_K_per_cm3": 1.5e+19, "conduction_bottom_at": "Γ", "distance_to_the_next_conduction_band_eV": 1.14, "hole_mass_mₑ": 15, "hole_masses_by_direction_mₑ": {"at 2° from c": 5.4, "at 18° from b": "over 50", "normal to the bc plane": "over 50"}, "hole_density_of_states_mass_mₑ": 12, "effective_density_of_valence_states_at_300_K_per_cm3": 1e+21, "valence_top_at": "zone-boundary point k = (0.5, 0, 0)", "distance_to_the_next_valence_band_eV": 0.16}, "structure": {"cell": {"a": 8.746, "b": 9.381, "c": 9.658, "alpha": 73.68, "beta": 74.71, "gamma": 62.94}, "sites": [["C", "1a", 0, 0, 0], ["C", "1a", 0.0453, 0.4421, 0.7784], ["C", "1a", 0.0274, 0.7152, 0.6234], ["C", "1a", 0.1132, 0.7909, 0.22], ["C", "1a", 0.1351, 0.8321, 0.0531], ["C", "1a", 0.3182, 0.8183, 0.9873], ["C", "1a", 0.7565, 0.6632, 0.7219], ["C", "1a", 0.9507, 0.5881, 0.6678], ["H", "1a", -0.0057, 0.6975, 0.0733], ["H", "1a", 0.0098, 0.0247, 0.8812], ["H", "1a", 0.0215, 0.0916, 0.0313], ["H", "1a", 0.1112, 0.4649, 0.4965], ["H", "1a", 0.0852, 0.7373, 0.9003], ["H", "1a", 0.1229, 0.8847, 0.2593], ["H", "1a", 0.184, 0.3841, 0.7364], ["H", "1a", 0.167, 0.6553, 0.5852], ["H", "1a", 0.193, 0.0138, 0.5669], ["H", "1a", 0.2071, 0.5932, 0.0197], ["H", "1a", 0.2162, 0.6726, 0.2552], ["H", "1a", 0.3355, 0.8427, 0.8683], ["H", "1a", 0.3368, 0.9093, 0.0224], ["H", "1a", 0.4161, 0.6972, 0.0237], ["H", "1a", 0.4228, 0.8463, 0.4265], ["H", "1a", 0.4351, 0.3475, 0.4193], ["H", "1a", 0.431, 0.2948, 0.98], ["H", "1a", 0.6151, 0.0969, 0.3338], ["H", "1a", 0.6348, 0.1384, 0.7799], ["H", "1a", 0.6481, 0.5911, 0.3375], ["H", "1a", 0.7045, 0.5711, 0.7483], ["H", "1a", 0.6872, 0.7648, 0.6406], ["H", "1a", 0.7322, 0.7084, 0.8214], ["H", "1a", 0.8663, 0.8855, 0.3065], ["H", "1a", 0.8684, 0.0118, 0.0504], ["H", "1a", 0.8674, 0.4206, 0.1917], ["H", "1a", 0.8877, 0.8764, 0.7516], ["H", "1a", 0.9169, 0.4543, 0.545], ["H", "1a", 0.9412, 0.6252, 0.4423], ["H", "1a", 0.9919, 0.351, 0.8047], ["H", "1a", 0.969, 0.8077, 0.5323], ["H", "1a", 1.0303, 0.4809, 0.8793], ["B", "1a", 0.108, 0.2591, 0.207], ["B", "1a", 0.3023, 0.2982, 0.311], ["B", "1a", 0.4139, 0.0626, 0.1882], ["B", "1a", 0.4443, 0.6625, 0.5915], ["B", "1a", 0.4431, 0.4526, 0.7992], ["B", "1a", 0.6293, 0.9822, 0.9633], ["B", "1a", 0.6324, 0.7757, 0.1746], ["B", "1a", 0.6411, 0.3728, 0.5691], ["B", "1a", 0.7551, 0.1434, 0.4381], ["B", "1a", 0.9505, 0.1722, 0.5489], ["O", "1a", 0.1097, 0.1229, 0.5833], ["O", "1a", 0.1431, 0.3591, 0.2663], ["O", "1a", 0.2327, 0.1108, 0.1844], ["O", "1a", 0.3207, 0.3894, 0.3883], ["O", "1a", 0.3765, 0.8236, 0.5315], ["O", "1a", 0.3877, 0.6159, 0.7374], ["O", "1a", 0.3859, 0.4142, 0.9442], ["O", "1a", 0.433, 0.1556, 0.2786], ["O", "1a", 0.4984, 0.8879, 0.2492], ["O", "1a", 0.5031, 0.0975, 0.0377], ["O", "1a", 0.5487, 0.3365, 0.717], ["O", "1a", 0.5651, 0.5485, 0.511], ["O", "1a", 0.6247, 0.2857, 0.4729], ["O", "1a", 0.6908, 0.0201, 0.819], ["O", "1a", 0.7016, 0.821, 0.0316], ["O", "1a", 0.7034, 0.615, 0.2355], ["O", "1a", 0.7309, 0.0532, 0.364], ["O", "1a", 0.8242, 0.3193, 0.5782], ["O", "1a", 0.9146, 0.081, 0.4819], ["O", "1a", 0.9473, 0.3116, 0.1734], ["O", "1a", 0.9504, 0.7796, 0.2794], ["O", "1a", 1.0053, 0.79, 0.7392], ["N", "1a", 0.1044, 0.7063, 0.0087], ["N", "1a", 0.98, 0.5298, 0.5295]], "relaxed_in": "r²SCAN+rVV10", "starting_structure": "a measured one from the Crystallography Open Database"}, "ground_state": {"method": "r²SCAN+rVV10", "program": "dft", "energy_above_hull_meV_per_atom": 43, "magnetic_order": "none"}, "notes_on_the_results": {"notes": ["The valence band comes within 0.02 eV of its top at Γ too.", "Holes, whose edge lies at the zone-boundary point k = (0.5, 0, 0): 5.42 mₑ at 2° from c, 69 at 18° from b and 1300 normal to the bc plane, with a harmonic mean of 15.0. Their band comes within 0.02 eV of that edge at Γ, where the gap counts as direct. Their density-of-states mass, with all bands and valleys, is 11.7 mₑ. At the edge's own wavevector, the next band lies 0.32 eV lower. Among the states within 0.1 eV of the edge, that vertical distance falls to about 0.16 eV."], "on_the_method": {"known_error": "We have no test on crystals of molecules or on bands as narrow as its holes', whose masses depend strongly on the functional, and whose real carriers often hop as small polarons."}}, "run_times": {"this_property": ["r²SCAN+rVV10 single point with band energies, 6 runs (74 atoms, 18 k-points): from 22 s (bands at 1 k-point) to 3.7 min (bands at 320 k-points) on 16 vCPUs, summing to 13 min.", "BoltzTraP2, band interpolation and Boltzmann transport (74 atoms, 4 bands, 500 irreducible k-points): 5 s on 4 vCPUs (AMD EPYC).", "Together these used 3.6 vCPU-hours."]}}